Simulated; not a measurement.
{"formula": "HfPdSn", "space_group": "P6_3mc", "property": "relaxed structure and formation energy", "method": {"name": "r²SCAN", "program": "dft", "known_error": "On alloys and other crystals with few anions or none in our tests, it missed measured formation enthalpies by 0.05 eV per atom and volumes by 1.5% on average. Its competing phases and elements may have used any of our builds. Put on one zero, their energies agreed within 0.13 meV per atom in nine of ten, but about one magnetic run in fifty ended in another state."}, "notes": ["A learned potential took the relaxation's first steps, and DFT finished it. No distortion of lower symmetry was looked for, except any that an order of spins or orbitals brings, so the crystal may be unstable against one.", "The values with spin–orbit coupling rest on a further run, with no atom moved. All the others leave it out.", "The hull is built from a list of measured and predicted phases of these elements, in the same method. Most of those were relaxed by a learned potential and then loosely by DFT, which in a few left the potential's cell as it was.", "In our tests the cohesive energies of 22 transition metals missed by 0.4 eV per atom on average, and a compound carries its elements' errors in proportion.", "The states at the Fermi level are averaged over about 0.1 eV.", "The formation energy is relative to hcp Hf, fcc Pd (ferromagnetic in r²SCAN, unlike the real metal; the moments lower that metal by about 10 meV per Pd atom) and grey Sn.", "r²SCAN puts grey tin, the reference for Sn, about 0.1 eV per atom too far below white tin, the metal (against the real difference in Mehl et al., arXiv:2010.07168). So a metal's formation energy can be about 0.1 eV too high for each Sn atom, as our fit to measured intermetallics also finds, with a wide scatter. That changes its energy above the hull only where elemental Sn is a competing phase."], "structure": {"cell": {"a": 4.478, "c": 6.899}, "sites": [["Hf", "2a", 0, 0, 0], ["Pd", "2b", "1/3", "2/3", 0.15], ["Sn", "2b", "1/3", "2/3", 0.76]], "relaxed_in": "r²SCAN", "before_relaxation": {"source": "a calculated one from the Open Quantum Materials Database", "space_group": "P6_3mc", "cell": {"a": 4.497, "c": 6.815}, "sites": [["Hf", "2a", 0, 0, 0], ["Pd", "2b", "1/3", "2/3", 0.1593], ["Sn", "2b", "1/3", "2/3", 0.7607]]}}, "values": {"formation_energy_eV_per_atom": -0.673, "energy_above_hull_meV_per_atom": 100, "cohesive_energy_eV_per_atom": 5.25, "band_gap_eV": 0.0, "states_at_fermi_level_per_eV_per_atom": 0.19, "unenhanced_sommerfeld_coefficient_mJ_per_K2_per_mol_of_atoms": 0.45, "density_g_per_cm3": 11.19, "volume_Å3_per_atom": 19.97, "magnetic_order": "none", "formation_energy_with_spin_orbit_eV_per_atom": -0.671, "band_gap_with_spin_orbit_eV": 0.0, "states_at_fermi_level_with_spin_orbit_per_eV_per_atom": 0.19, "dimensions_of_bonding": 3, "is_polar": true, "nearest_neighbours_Å": {"Pd–Sn": 2.69, "Hf–Pd": 2.78}, "neighbours": {"Hf": "6 Pd (3 at 2.78 and 3 at 3.54 Å), 6 Sn (3 at 3.07 and 3 at 3.15 Å) and 2 Hf at 3.45 Å", "Pd": "4 Sn at 2.69 Å and 6 Hf (3 at 2.78 and 3 at 3.54 Å)", "Sn": "4 Pd at 2.69 Å and 6 Hf (3 at 3.07 and 3 at 3.15 Å)"}, "lowest_mixture_of_other_formulas": [{"formula": "Pd2HfSn", "space_group": "Fm-3m", "share_of_atoms": 0.667, "formation_energy_eV_per_atom": -0.706, "structure_is_by_analogy": true}, {"formula": "Hf5Sn4", "space_group": "P6_3/mcm", "share_of_atoms": 0.25, "formation_energy_eV_per_atom": -0.436, "structure_is_from": "the Materials Project"}, {"formula": "HfSn2", "space_group": "P6_222", "share_of_atoms": 0.083, "formation_energy_eV_per_atom": -0.264, "structure_is_from": "the Materials Project"}], "energy_above_that_mixture_meV_per_atom": -72}, "measured": ["Measured on HfSnPd (F-43m): volume 20.83 Å³/atom (diffraction)."], "notes_on_the_results": {"notes": ["The crystal lies 100 meV per atom above another structure of this formula, a measured one (COD 1527754) in space group F-43m. That structure has a formation energy of −0.774 eV per atom and 21.1 Å³ per atom, and is listed with 3 atoms in its primitive cell. On its own mesh of k-points, that structure's gap is 0.5 eV in r²SCAN (a full calculation, which looks between those k-points, may find it up to 1 eV narrower, or closed).", "No lower state came from starting with parallel spins.", "Its electrons could fill whole bands, but these overlap the next by at least 0.72 eV."]}, "run_times": {"relaxation_and_ground_state": ["The learned potential PET-MAD, first guess at the structure, which DFT may not use (6 atoms): 9 s on 4 vCPUs (AMD EPYC).", "r²SCAN single point, 5 runs (6 atoms): from 13 s (320 k-points, light settings) to 21 s (847 k-points) on 4 vCPUs (Intel Xeon), summing to 79 s.", "r²SCAN relaxation (6 atoms, 486 k-points, 5 steps): 28 s on 4 vCPUs (Intel Xeon).", "r²SCAN single point with band energies (6 atoms, 486 k-points, bands at 174 k-points): 38 s on 4 vCPUs (Intel Xeon).", "r²SCAN single point with density of states (6 atoms, 245 k-points, 1,960-point k-mesh for the density of states): 24 s on 4 vCPUs (Intel Xeon).", "r²SCAN+SOC single point with density of states (6 atoms, 245 k-points, 1,960-point k-mesh for the density of states): 20 s on 16 vCPUs (Intel Xeon).", "Together these used 17 vCPU-minutes."]}}